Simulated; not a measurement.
{"step": "Ni(PF3)4* → Ni(PF3)3* + PF3*", "covered_by": "I*, 6 in the cell, or 3.9 a nm²", "face": "NiSi(111)", "about": "Part of a network of reactions for the thermal atomic layer deposition of NiSi on itself. The slab was cut from the crystal at rev-vdW-DF2's lattice (a = 5.156, b = 3.364, c = 5.600 Å), and is 8.2 Å thick, with its lowest 57% of atoms held and Ni and Si outermost. In rev-vdW-DF2 it had the lowest surface energy, by only 1 to 3%, of 39 endings of 9 low-index faces that aren't polar, each in its smallest cell, at chemical potentials midway between those of the film's equilibria with its two neighbouring solids. In rev-vdW-DF2's tests of this slab with Cl, CO and an adatom, a finer k-mesh than the energies' moved an energy of adsorption by up to 0.01 eV (0.8%), a wider cell (where the site was the same) by 0.009 eV (0.7%), and more held layers by 0.03 eV (2.3%), where the percentages are of those energies' mean size.", "method": "Plane-wave PAW DFT in our DFT code. rev-vdW-DF2 made the structures and vibrations, from starts that learned potentials proposed, and r²SCAN+rVV10, optB88-vdW and RPBE are single points on those structures. optB88-vdW is close kin to rev-vdW-DF2, so their agreement shows little. RPBE has no dispersion, so it binds large fragments too weakly, to the slab and to each other. A star marks what is adsorbed. Energies are electronic, with no zero-point energy unless they say so. PET-MAD ran with D3 dispersion. The slab is Ni56Si64, with its lowest 68 atoms held, in a cell of 1.54 nm² by 30 Å, with a dipole correction. Its k-mesh is 2×2 shifted for structures and 3×3 shifted for energies, which are extrapolated from a Gaussian smearing of 0.2 eV. Each energy had a search for lower electronic states. rev-vdW-DF2's also tested for a magnet, and the other methods have spin only where it found one. In a bond or a structure the slab's atoms are marked (s) and the layer's (l), and z is from the slab's highest atom under the layer alone. Atoms count as bonded within 1.22 times the sum of their covalent radii plus 0.1 Å, and hollows of different stacking aren't told apart. Wavenumbers are with the slab held still, so by the reduced mass the stretch of a bond to one of its atoms is too low, by up to about half where that atom is much the lighter. The layer is held still too, so the stretch of a heavy atom's bond to one of its light atoms can be several times too low. The layer's copies are spectators, and whatever the equation names is added to them. Every structure has that same count, which stay whole on the slab but are arranged anew, and its energy is taken against the layer alone, as its own search arranged it, which needn't be the lowest way. What is added can squeeze the spectators into the rest of a small cell, which can cost more than on a wide face at this coverage. Only a metal atom that is added, bare or in a complex, may bond to spectators, and not if one of its ligands is their like. Any other bond to one counts as another species, and so as another step. Whether such a layer would form, or last at a process's temperature, isn't tested here. Each reactant and product is at its lowest found, in a cell of its own with the whole layer. But Ni(PF3)4* was sought by landing the free molecule, so a lower form may lie behind a barrier. A path may pass through such a form, and the values still count from the given one.", "the_layer_alone_in_rev-vdW-DF2": {"copies_by_their_bonds": {"I to 1 Si": 4, "I to 1 Ni and 1 Si": 2}}, "search": "The learned potential PET-MAD began 18 scans and 40 guesses with the bonds half made, tried tops in 112 further arrangements of the spectators, and refined the lowest. A further search put DFT's top on the clean face among the spectators. DFT tried only the lowest few paths, and a lower one may exist. Moves between sites, of the spectators too, are taken to be faster than the step.", "known_errors": ["Against 15 barriers of small molecules on Ru, Rh, Ir and NiAl, derived from measurements (three are those of functionals that match molecular beams, one of them RPBE), the mean absolute error was 0.41 eV (46% of the mean size) in rev-vdW-DF2, 0.50 (55%) in r²SCAN+rVV10, 0.35 (39%) in optB88-vdW and 0.16 (18%) in RPBE. On average rev-vdW-DF2 put the 7 from the gas 0.56 eV (77%) too low, the 5 splittings on the surface 0.29 eV (31%) too low and the 3 recombinations 0.28 eV (22%) too high. In rev-vdW-DF2, 29 differences between them of over 0.2 eV (0.87 on average) were 58% off, and 86% had the right sign. So rev-vdW-DF2 missed our pass mark (0.2 eV and 25%, with differences under 50% off and 85% right in sign). RPBE met it. Trends between faces are barely tested. No measured case had a halogen, a precursor or a large ligand, or was on Mo or a silicide.", "In all 26 whole reactions that were checked against tabulated enthalpies (of metal halides, carbonyls and RuO₄), all four methods put the way from the gaseous precursor to the film too far uphill, by a mean 1.6 to 1.9 eV a molecule (47% to 57% of the mean size). Their spread doesn't show this error, and how it's shared among the steps is unknown.", "That check is of clean faces. Among spectators only two values were checked, water's binding among O on Ru and CO's barrier to burning among O on Rh (with 0.44 of a layer, against the measured 0.5), and the mean absolute error was 0.18 eV (20% of the mean size) in rev-vdW-DF2, 0.33 (37%) in r²SCAN+rVV10, 0.18 (21%) in optB88-vdW and 0.27 (30%) in RPBE. These are too few for a pass.", "A lower arrangement may exist. A fragment that is no step's reactant has seldom had such a start.", "Of 161 random states and tops on covered faces, a search twice as long from another seed found one lower by over 0.1 eV for 29 (18%), by 1.12 eV at most, and only a higher one for 25. It found one for 1 of the 2 that had none.", "In 14 random cases with no spin in the narrower cells, VASP's r²SCAN+rVV10 gave the saddles' heights over their two ends within 0.008 eV of this program's on average (1.0% of their mean size), and 0.04 eV at worst."], "outcome": "The top is a saddle that was converged on DFT's forces, with a negative curvature along its mode. DFT relaxations from its two sides gave the structures before and after it. Those could stop at 0.05 eV/Å, so either may be a shelf and no true minimum.", "top_above_the_reactants_eV": {"covered": {"rev-vdW-DF2": 1.08, "r²SCAN+rVV10": 1.35, "optB88-vdW": 1.01, "RPBE": 1.15, "range": "0.34 eV, 30% of their mean size (0.34 eV without RPBE)"}, "clean": {"rev-vdW-DF2": 0.93, "r²SCAN+rVV10": 0.93, "optB88-vdW": 0.91, "RPBE": 1.56}}, "top_above_the_free_molecule_eV": {"covered": {"rev-vdW-DF2": 0.54, "r²SCAN+rVV10": 0.69, "optB88-vdW": 0.22, "RPBE": 1.45, "range": "1.23 eV, 170% of their mean size (0.47 eV without RPBE)", "signs": "agree"}, "clean": {"rev-vdW-DF2": 0.4, "r²SCAN+rVV10": 0.3, "optB88-vdW": 0.18, "RPBE": 1.81}}, "rise_of_the_top_from_the_clean_face_eV": {"rev-vdW-DF2": 0.15, "r²SCAN+rVV10": 0.39, "optB88-vdW": 0.05, "RPBE": -0.36, "range": "0.75 eV, 316% of their mean size (0.34 eV without RPBE)", "signs": "differ, but only by RPBE's"}, "rates": {"about": "By transition-state theory, at kT/h over the highest in free energy of the top and the two sides, with no tunnelling, diffusion or count of equivalent paths. Where two fragments meet, a constant is per site, and is to be multiplied by both coverages. The adsorbate's atoms vibrate harmonically on a rigid slab, with imaginary modes and those under 50 cm⁻¹ raised to that, which understates the entropy of what is loosely bound. They leave out the layer's own vibrations and the entropy of its arrangements. The products apart have no energy here, so no rise to them is counted.", "°C": [200, 300, 400], "forward": {"rev-vdW-DF2_zero_point_change_to_the_top_eV": -0.06, "rev-vdW-DF2_prefactor_over_the_top_at_300_°C_per_s": "6.0e+13", "log10_rate_constant_per_s": {"rev-vdW-DF2": [2.8, 4.8, 6.2], "r²SCAN+rVV10": [-0.1, 2.4, 4.2], "optB88-vdW": [3.5, 5.4, 6.7], "RPBE": [2.1, 4.2, 5.7], "range": [3.6, 3.0, 2.5], "range_without_RPBE": [3.6, 3.0, 2.5]}}, "from_the_gas": {"about": "Of an ideal gas that is trapped at every collision, and then either leaves or takes this step, on 15 sites a nm². It assumes a free way to where the path begins, which may be a ready hole in the layer, so the real chance may be orders of magnitude lower.", "collisions_per_site_and_s_at_10_Pa": [4000.0, 3600.0, 3300.0], "log10_chance_per_collision_if_the_way_in_is_free": {"rev-vdW-DF2": [-9.1, -8.0, -7.1], "r²SCAN+rVV10": [-10.7, -9.2, -8.2], "optB88-vdW": [-5.7, -5.1, -4.7], "RPBE": [-18.8, -15.9, -13.9], "range": [13.1, 10.8, 9.2], "range_without_RPBE": [5.0, 4.1, 3.5]}}}, "in_rev-vdW-DF2": {"apart": {"Ni(PF3)4*": "it lies clear of the slab"}, "along_the_path": {"before": {"eV_against_the_top_on_the_structures_mesh": -1.09, "parting_Ni1–P3_Å": 2.1, "bonded": "it lies clear of the slab"}, "top": {"eV_against_the_top_on_the_structures_mesh": 0.0, "parting_Ni1–P3_Å": 3.17, "bonded": "it lies clear of the slab; Ni to a spectator's I"}, "after": {"eV_against_the_top_on_the_structures_mesh": -0.28, "parting_Ni1–P3_Å": 4.87, "bonded": "it lies clear of the slab; Ni to a spectator's I"}}, "at_the_top": {"bonds_to_the_slab_Å": "none, and the nearest contact is 3.18 Å", "own_bonds_Å": {"F2–P3": 1.59, "P3–F4": 1.59, "P3–F5": 1.59, "Ni1–P7": 2.09, "F6–P7": 1.58, "P7–F8": 1.58, "P7–F9": 1.58, "Ni1–P11": 2.1, "F10–P11": 1.58, "P11–F12": 1.58, "P11–F13": 1.59, "Ni1–P15": 2.08, "F14–P15": 1.58, "P15–F16": 1.58, "P15–F17": 1.59}, "bader_charge_e": -0.16, "bader_charges_e": {"Ni1": 0.06, "F2": -0.79, "P3": 2.37, "F4": -0.79, "F5": -0.79, "F6": -0.79, "P7": 2.34, "F8": -0.79, "F9": -0.79, "F10": -0.8, "P11": 2.33, "F12": -0.82, "F13": -0.8, "F14": -0.8, "P15": 2.32, "F16": -0.8, "F17": -0.82}, "work_function_eV": {"the_layer_alone": 4.93, "with_it": 5.23}, "wavenumbers_cm-1": "82i 9 12 16 20 23 26 29 32 34 40 43 49 53 55 57 69 76 157 163 164 194 202 203 206 310 314 320 322 333 342 343 350 354 356 446 474 479 490 772 786 789 799 801 805 811 814 821 825 826 854", "to_the_nearest_spectators_Å": ["Ni1–I(l) 2.93", "F17–I(l) 3.62", "F10–I(l) 3.73"], "structure_Å": "Ni1 0.00 0.00 4.69; F2 -3.24 0.92 6.23; P3 -1.94 0.65 7.10; F4 -2.34 1.56 8.35; F5 -2.37 -0.75 7.72; F6 2.86 0.07 6.10; P7 1.46 -0.67 6.02; F8 1.13 -0.69 7.56; F9 2.03 -2.15 5.89; F10 1.21 2.91 4.25; P11 -0.11 2.05 4.24; F12 -0.65 2.51 2.83; F13 -1.00 3.01 5.14; F14 -2.68 -1.76 4.83; P15 -1.42 -1.34 3.96; F16 -0.96 -2.79 3.53; F17 -2.21 -0.99 2.62; I(l) 1.76 -0.57 2.41; I(l) -5.75 -0.63 2.00; I(l) 4.27 2.57 2.14"}}, "notes": ["In RPBE the reactant lies above the free molecule at this structure, so barriers and rates from that state mean little there."], "run_times": ["a search for a fragment's layers with the learned potential PET-MAD (136 atoms): 3,030 s on 16 vCPUs (AMD EPYC).", "anneals by molecular dynamics, and relaxations with a learned potential, and not DFT (126 atoms): 107 s on one shared H100.", "relaxations with a learned potential, and not DFT (126 atoms): 1 s on one shared H100.", "rev-vdW-DF2 relaxation of a slab in our DFT code, 4 runs (126 atoms): 106 to 313 s each on 16 vCPUs (AMD EPYC, Intel Xeon).", "rev-vdW-DF2 single point on a slab in our DFT code, with a search for lower electronic states, 4 runs (126 to 143 atoms): 74 to 2,286 s each on 16 vCPUs (AMD EPYC, Intel Xeon).", "a search for a fragment's poses with the learned potential PET-MAD (137 atoms): 1,362 s on 16 vCPUs (AMD EPYC).", "a search for a step's saddles with the learned potential PET-MAD, 3 runs (137 to 143 atoms): 2,017 to 5,031 s each on 16 vCPUs (AMD EPYC, Intel Xeon).", "a search for a fragment's poses among spectators with the learned potential PET-MAD (143 atoms): 850 s on 16 vCPUs (AMD EPYC).", "rev-vdW-DF2 search for a saddle and its ends in our DFT code, with the learned potential PET-MAD choosing the steps (143 atoms): 2,537 s on 16 vCPUs (AMD EPYC).", "r²SCAN+rVV10 single point on a slab in our DFT code, with a search for lower electronic states, 2 runs (126 to 143 atoms): 509 to 525 s each on 16 vCPUs (Intel Xeon).", "optB88-vdW single point on a slab in our DFT code, with a search for lower electronic states, 2 runs (126 to 143 atoms): 275 to 287 s each on 16 vCPUs (Intel Xeon).", "RPBE single point on a slab in our DFT code, with a search for lower electronic states, 2 runs (126 to 143 atoms): 74 to 95 s each on 16 vCPUs (AMD EPYC).", "rev-vdW-DF2 force constants of an adsorbate by finite differences in our DFT code, 3 runs (143 atoms): 857 to 3,203 s each on 16 vCPUs (AMD EPYC, Intel Xeon)."]}